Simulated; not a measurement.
{"formula": "Mn3O4", "space_group": "I4_1/amd", "property": "the elastic constants, and the bulk, shear and Young's moduli", "method": {"name": "small strains, starting from the crystal as relaxed in r²SCAN+U (U = 1.7 eV on Mn)", "program": "our DFT code", "run_in": "r²SCAN+U", "as_run": ["Our DFT code strained the relaxed crystal, in r²SCAN+U."], "in_general": "The cell is strained slightly along each independent direction, its atoms are relaxed, and the elastic constants are read from the stresses, in the ground state's own method and magnetic order. The moduli are Hill's means for a dense polycrystal at 0 K. They say how a perfect crystal gives at first, and nothing of when it yields or breaks. Our DFT code, VASP or ABINIT gives the forces and stresses, and our own scripts fit the constants to them. Outside our DFT code they also relax the atoms, and they correct VASP's stress for its cutoff."}, "notes": ["Our DFT code strained the relaxed crystal, in r²SCAN+U."], "structure": {"origin_choice": 2, "cell": {"a": 5.78, "c": 9.48}, "sites": [["Mn", "4a", 0, 0.75, 0.125], ["Mn", "8d", 0, 0, 0.5], ["O", "16h", 0, 0.0277, 0.258]], "relaxed_in": "r²SCAN+U (U = 1.7 eV on Mn)", "starting_structure": "a measured one from the Crystallography Open Database"}, "values": {"bulk_modulus_in_GPa": 142, "shear_modulus_in_GPa": 50, "Young's_modulus_in_GPa": 134}, "notes_on_the_results": {"notes": ["Elastic constants in GPa (atoms relaxed under strains of about 1%, x along a and y in the plane of a and b, averaged over magnetic domains): C₁₁ = 270, C₁₂ = 84.1, C₁₃ = 106, C₃₃ = 169, C₄₄ = 53.8, C₆₆ = 25.3.", "A polycrystal, by Hill's mean: bulk modulus 142 GPa, shear modulus 49.7 GPa, Young's modulus 134 GPa, Poisson's ratio 0.34."]}, "run_times": {"this_calculation": ["Our DFT code, r²SCAN+U relaxation in a fixed cell for the elastic constants, 7 runs (14 atoms, 5×5×5 k-mesh, spin-polarised): from 39 s (1 step) to 2.9 min (5 steps) on 16 vCPUs (AMD EPYC), summing to 13 min."]}}